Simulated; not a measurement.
{"property": "migration barrier of a dopant or an impurity", "host": "AlN", "host_structure": "wurtzite", "guest": "P", "defect": "interstitial P", "charge": -1, "unpaired_electrons": 0, "choice_of_charge": "A rough first look in r²SCAN tried the charges +5, +3, +1 and −1. This one was taken as the lowest of those over part of the gap. It needn't be the stable one at a given Fermi level.", "definition": "The highest point of the lowest path that was found on which the guest can travel without end in at least one direction, counted from the defect's lowest form (a form is a relaxed local minimum), at a fixed charge and spin. As for diffusion in equilibrium, the path needn't pass through that form, though a guest that starts there has to get out of it first. The guest may take a host atom's site while that atom stays beside it (within 3.3 Å for the lowest form, unless the path has a lower one, and about 4.7 Å on the way, or 0.3 Å more in the larger cell). It leaves out the energy to form the defect, and any trapping at others.", "method": "Plane-wave PAW DFT in our DFT code, on the host's r²SCAN lattice, with the supercell fixed and all atoms free. Forms were relaxed from many starts and joined by climbing-image elastic bands, in r²SCAN at 420 eV, in 96 sites with one mean-value k-point. The search then went on from its low forms and hops in 300 sites with the Γ point. In all it took 107 relaxations and 99 bands in r²SCAN. r²SCAN's barrier is from single points on the deciding structures, at 520 eV with one mean-value k-point. HSE06's adds to each of those the change from r²SCAN to HSE06 in the 96-site cell, where both relaxed the forms and the bands. HSE06 had no search of its own. The barrier has no spin polarisation. Single points at 420 eV, with the searches' k-points, then tested the lowest form and the highest saddle against r²SCAN's triplet and, if that lay under 2.5 eV above, against a start with opposite spins. Warnings about magnetism can come from those. A charged cell has a uniform background, and no correction, which would nearly cancel in a barrier. There is no zero-point, thermal, spin–orbit or added dispersion term.", "known_errors": "Against measured barriers of interstitials, r²SCAN missed 13 in covalent semiconductors, mostly silicon, by 0.11 eV on average (at worst 0.75 too low); 5 of H, Li and He in TiO₂, SnO₂ and In₂O₃ by 0.42 eV on average (at worst 1.15 too low); and 10 loosely measured ones, most in nitrides, by 0.43 eV on average (at worst 1.15 too low). HSE06 did about as well. None was of a halogen or in HfO₂, ZrO₂ or Al₂O₃, and a measured barrier can include trapping or be along a harder direction. The search can miss a lower form or path. A second one, with other random starts and twice the effort, moved 3 of 97 barriers by over 0.1 eV. VASP, on the same structures, came within 0.02 eV of 18 r²SCAN barriers of closed-shell defects in hosts with a gap, on average, and 0.11 at worst.", "migration_barrier_eV": {"r2SCAN": 1.42, "HSE06": 1.44}, "r2SCAN_barrier_is_for_travel": "in all three dimensions", "directions": {"about": "These are r²SCAN's as relaxed, and those by extent count from form A. Directions and planes are in the conventional cell, and stand for their equivalents, which together may span more dimensions than one path does. All but the lowest had a lighter search, and so are upper bounds.", "r2SCAN_barriers_by_extent_of_travel_eV": {"in all three dimensions": 1.41}}, "path": {"about": "Structures and energies here are r²SCAN's as relaxed, before the final single points, and energies count from form A. A letter stands for all of a form's copies by symmetry, and a hop may be taken either way. Up to five of the lowest forms are listed, with those on the path. Other atoms than those named may lie well off their sites.", "forms": {"A": {"r2SCAN_energy_eV": 0.0, "is": "P 0.4 Å from a site of N, with a displaced N atom 1.7 Å from it. Nearest to the guest are 1 N at 1.72 Å."}, "B": {"r2SCAN_energy_eV": 0.45, "is": "P on a site of N, with a displaced N atom 3.3 Å from it. Nearest to the guest are 4 Al at 2.18 to 2.22 Å."}, "C": {"r2SCAN_energy_eV": 0.67, "is": "P 0.3 Å from a site of N, with a displaced N atom 1.7 Å from it. Nearest to the guest are 1 N at 1.66 Å."}, "D": {"r2SCAN_energy_eV": 0.78, "is": "P between the sites. Nearest to the guest are 1 N at 1.74 Å and 1 Al at 2.07 Å."}, "E": {"r2SCAN_energy_eV": 0.9, "is": "P 0.8 Å from a site of N, with a displaced N atom 1.7 Å from it. Nearest to the guest are 1 N at 1.71 Å and 1 Al at 2.05 Å."}}, "hops": [{"hop": 1, "between": ["A", "E"], "largest_moves": "P by 1.9 Å and N by 1.1 Å", "r2SCAN_energies_along_it_eV": [0.0, 0.22, 0.64, 1.14, 1.41, 1.18, 0.9], "is_the_highest": true}, {"hop": 2, "between": ["C", "E"], "largest_moves": "N by 1.3 Å and P by 0.5 Å", "r2SCAN_energies_along_it_eV": [0.67, 0.68, 0.73, 0.98, 0.9]}, {"hop": 3, "between": ["C", "C"], "largest_moves": "N by 1.3 Å", "r2SCAN_energies_along_it_eV": [0.67, 0.83, 0.84, 0.9, 0.76, 0.67]}, {"hop": 4, "between": ["A", "A"], "largest_moves": "N by 1.4 Å and P by 0.5 Å", "r2SCAN_energies_along_it_eV": [0.0, 0.23, 0.69, 0.22, 0.0]}], "a_sequence_of_hops_that_repeats": [1, 2, 3, 2, 1, 4], "at_the_highest_saddle": "Nearest to the guest are 1 N at 1.78 Å and 1 Al at 2.05 Å."}, "r2SCAN_as_relaxed_by_sites_in_the_supercell_eV": {"96": 1.48, "300": 1.41, "96, for the larger cell's form and saddle": 1.48}, "structures": {"about": "The cells are the host's r²SCAN ones. The atoms are those within 4.5 Å of the guest, in Å from it, as r²SCAN relaxed them. The saddle needn't lie beside the lowest form.", "space_group": "P6_3mc (186)", "conventional_cell_ang": [[3.107, 0.0, 0.0], [-1.553, 2.69, 0.0], [0.0, 0.0, 4.978]], "supercell_ang": [[0.0, 0.0, 14.935], [15.533, 0.0, 0.0], [-7.767, 13.452, 0.0]], "lowest_form": ["P 0.00 0.00 0.00", "N 0.96 -0.55 1.31", "Al -1.65 0.96 0.98", "Al 0.29 -0.17 -2.13", "Al 2.02 0.86 1.06", "Al 0.27 -2.18 1.06", "N -1.36 0.79 -2.31", "N -3.04 -0.12 0.30", "N -1.42 2.69 0.30", "N 0.26 -2.03 -2.36", "N 1.89 0.79 -2.36", "Al 0.33 -0.19 3.14", "N -1.33 -2.88 0.33", "N 1.83 2.60 0.33", "N -1.35 0.78 2.81", "Al -2.86 -0.13 -1.60", "Al -1.32 2.54 -1.60", "N 3.44 -0.09 0.25", "N 1.80 -2.93 0.26", "Al -1.28 -2.80 -1.58", "Al 1.78 2.51 -1.58", "Al -2.87 -1.91 0.90", "Al 0.22 3.44 0.90", "N 1.96 0.91 2.98", "N 0.19 -2.15 2.98", "Al 1.78 -2.85 -1.63", "Al 3.36 -0.12 -1.63", "Al 3.24 -1.87 0.90", "N -2.85 -1.92 -2.19", "N 0.24 3.44 -2.19", "N 3.34 -1.93 -2.21", "Al -2.88 -0.15 3.40", "Al -1.31 2.56 3.40", "Al -1.36 0.79 -4.18", "N -2.88 -1.94 2.81", "N 0.24 3.47 2.81"], "highest_saddle": ["P 0.00 0.00 0.00", "N -1.12 -0.64 -1.23", "Al 1.65 0.95 -0.78", "Al -0.59 -0.34 2.14", "Al -0.61 -2.21 -0.28", "Al -2.21 0.57 -0.28", "N 1.09 0.63 1.97", "N -0.62 -2.24 1.66", "N -2.25 0.58 1.66", "Al -0.63 -0.36 -2.95", "N 2.88 -0.33 -1.08", "N 1.16 2.66 -1.08", "Al -0.52 3.19 -0.34", "Al 2.51 -2.05 -0.34", "N -2.11 2.36 -0.95", "N 0.99 -3.01 -0.95", "Al 1.02 2.41 2.22", "Al 2.59 -0.32 2.22", "N 1.02 0.59 -3.35", "N -0.55 3.25 1.57", "N 2.54 -2.10 1.57", "Al -2.12 2.36 2.17", "Al 0.98 -3.01 2.17", "N -3.77 -0.32 -0.90", "N -2.16 -3.11 -0.90", "Al 1.02 2.47 -2.94", "Al 2.65 -0.35 -2.94", "N -0.59 -0.34 4.08", "N -2.14 0.61 -3.51", "N -0.54 -2.16 -3.51", "Al -3.67 -2.12 -0.33", "Al -2.11 2.36 -2.85", "Al 0.99 -3.01 -2.85", "Al 4.29 0.58 -0.32", "Al 2.65 3.42 -0.32", "Al -3.73 -0.34 2.20", "Al -2.16 -3.06 2.20", "N 2.58 3.30 1.56", "N 4.14 0.58 1.56"]}, "warnings_in_any_run_including_those_set_aside": {"cutoff_below_recommended": "The cutoff of 420 eV is below the recommended 500 eV.", "barrier_in_doubt": "The path is highest at an end point, so it has no barrier, to the accuracy of force_tolerance.", "neb_end_point": "The first end point is at least 0.764 eV higher than another geometry on the same side of the energy maximum, so the barrier from this end point is underestimated."}, "run_times": ["a first look at one charge, with several r²SCAN relaxations side by side, in our DFT code (97 atoms): 175 s on 16 vCPUs (AMD EPYC).", "a stretch of the search, which is many r²SCAN relaxations and elastic bands, in our DFT code, 3 runs (97 to 301 atoms): 1,045 to 4,704 s each on 16 vCPUs (AMD EPYC).", "r²SCAN single point, in our DFT code, 2 runs (97 atoms): 12 to 15 s each on 16 vCPUs (AMD EPYC).", "r²SCAN single point, at the higher cutoff and on the finer mesh, in our DFT code, 2 runs (301 atoms): 44 to 51 s each on 16 vCPUs (AMD EPYC).", "relaxations in r²SCAN and then in HSE06, in our DFT code (97 atoms): 54 s on 16 vCPUs (AMD EPYC).", "elastic bands in r²SCAN and then in HSE06, with their ends' relaxations, in our DFT code (97 atoms): 270 s on 16 vCPUs (AMD EPYC).", "HSE06 single point, in our DFT code (97 atoms): 32 s on 16 vCPUs (AMD EPYC).", "r²SCAN single points that test a closed shell against spin-polarised states, in our DFT code, 3 runs (97 to 301 atoms): 38 to 133 s each on 16 vCPUs (AMD EPYC)."]}